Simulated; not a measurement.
{"formula": "Fr2PuBr6", "space_group": "Fm-3m", "property": "relaxed structure and formation energy", "method": {"name": "r²SCAN+U (U = 1 eV on Pu)", "program": "dft", "known_error": "On 18 oxides and halides of Np and Pu in our tests, each left out of the fit of its elements' energies, it missed measured formation enthalpies by 0.04 eV per atom on average, but, partly against estimated enthalpies, it put some halides 0.05 to 0.27 too low."}, "notes": ["DFT took every step of the relaxation. No distortion of lower symmetry was looked for, except any that an order of spins or orbitals brings, so the crystal may be unstable against one.", "The values with spin–orbit coupling rest on a further run, with no atom moved and the spins started along c. All the others leave it out.", "The hull is built from a list of measured and predicted phases of these elements, in the same method. Most of those were relaxed by a learned potential and then loosely by DFT, which in a few left the potential's cell as it was.", "The energies of the metals with a U, and of O₂, F₂ and Cl₂, each have a shift that is fitted to measured formation enthalpies.", "The density takes Pu's mass number as 244.", "The formation energy is relative to bcc Fr (a calculated form, as the solid has never been made), Pu's fitted energy and solid Br₂.", "Nearly all the compounds of Fr from which the hull is built are copies of like elements' compounds, so a missing competing phase is likelier than usual.", "The moments on plutonium are the spins alone, without the orbital moment, which opposes the spin and is usually as large or larger. The real moments on plutonium, and their order, may be quite different, or they may vanish. With five 5f electrons plutonium's real moment is about 1 μB at most, and with six it is zero, so a larger spin here doesn't mean a larger real moment.", "Francium and plutonium have no stable isotopes, so this crystal is radioactive.", "Its gap is called direct or indirect in the zone of the magnetic cell, which is twice as large as the crystal's primitive cell and folds its bands.", "The formation energy isn't corrected for spin–orbit coupling.", "In our tests on NpO₂ and PuO₂, the gap in r²SCAN+U was 0.9 to 1.4 eV too narrow (against the measured gaps in McCleskey et al., J. Appl. Phys. 113, 013515, 2013).", "r²SCAN+U can choose the wrong magnetic order, or give one to a crystal that really has none."], "caution": "Some of these results are doubtful; see the notes after them.", "values": {"formation_energy_eV_per_atom": -1.874, "energy_above_hull_meV_per_atom": 0, "band_gap_eV": 1.3, "gap_is_direct": false, "least_direct_gap_eV": 1.37, "density_g_per_cm3": 5.4, "volume_Å3_per_atom": 39.92, "magnetic_order": "antiferromagnetic", "kind_of_order_is_decided_in_this_method": true, "net_moment_μB_per_formula_unit": 0.0, "band_gap_with_spin_orbit_eV": 1.24, "dimensions_of_bonding": 3, "is_polar": false, "nearest_neighbours_Å": {"Pu–Br": 2.76, "Fr–Br": 3.99}, "neighbours": {"Fr": "12 Br at 3.99 Å [FrBr₁₂ cuboctahedron]", "Pu": "6 Br at 2.76 Å [PuBr₆ octahedron]", "Br": "1 Pu at 2.76 Å and 4 Fr at 3.99 Å"}, "lowest_mixture_of_other_formulas": [{"formula": "Fr3Pu2Br9", "space_group": "R-3c", "share_of_atoms": 0.778, "formation_energy_eV_per_atom": -2.037, "structure_is_by_analogy": true}, {"formula": "FrBr3", "space_group": "Pnma", "share_of_atoms": 0.222, "formation_energy_eV_per_atom": -1.069, "structure_is_by_analogy": true}], "energy_above_that_mixture_meV_per_atom": -52}, "structure": {"cell": {"a": 11.285}, "sites": [["Fr", "8c", 0.25, 0.25, 0.25], ["Pu", "4a", 0, 0, 0], ["Br", "24e", 0.2449, 0, 0]], "relaxed_in": "r²SCAN+U (U = 1 eV on Pu)", "before_relaxation": {"source": "a guess, made by putting other elements into another crystal's structure, with its cell estimated from like compounds, by learned potentials and a fit to DFT's volumes", "space_group": "Fm-3m", "cell": {"a": 11.304}, "sites": [["Fr", "8c", 0.25, 0.25, 0.25], ["Pu", "4a", 0, 0, 0], ["Br", "24e", 0.2465, 0, 0]]}}, "notes_on_the_results": {"notes": ["Another structure of this formula, one built by analogy with a form of Cs₂PuCl₆, in space group P-3m1, lies 10 meV per atom above the crystal.", "The relaxed crystal is itself among the listed phases, one built by analogy with a form of Cs₂UBr₆.", "The spins lie 7.9 Å or more apart and hardly couple, so they would be paramagnetic at all but the lowest temperatures.", "An order of the f orbitals strains the crystal by up to 1.0% and shifts atoms by up to 0.03 Å, which is averaged out in the structure that is given.", "Occupations of the f shells' natural orbitals, out of 1 for each spin, with U = 1 eV on Pu: Pu, majority 0.99 × 4, 0.22 × 2, 0.11 and minority 0.11 × 2, 0.09, 0.03 × 3, 0.00. These 5f orbitals are found without spin–orbit coupling, which would mix them, so the real states are combinations of them.", "The electrons with a U may settle in several states, and this is the lowest that a search found in this cell. The orbitals with a U have less symmetry than the starting structure, and the atoms were free to follow."]}, "run_times": {"relaxation_and_ground_state": ["r²SCAN+U single point, 11 runs (spin-polarised): from 28 s (9 atoms, 3×3×3 k-mesh, light settings) to 83 s (18 atoms, 16 k-points, light settings) on 4 vCPUs (Intel Xeon), summing to 9.3 min.", "r²SCAN+U search for the lowest filling of the orbitals, 3 runs (spin-polarised, light settings): from 44 s (18 atoms, 4 k-points) to 2.9 min (9 atoms, 2×2×2 k-mesh) on 4 vCPUs (Intel Xeon), summing to 5.4 min.", "r²SCAN+U relaxation, 3 runs (9 atoms, 3×3×3 k-mesh, spin-polarised): from 65 s (2 steps) to 4.4 min (7 steps) on 4 vCPUs (Intel Xeon), summing to 9.3 min.", "r²SCAN+U relaxation, 3 runs (spin-polarised, 2 steps): from 38 s (9 atoms, 128 k-points) to 3.2 min (18 atoms, 64 k-points) on 16 vCPUs (Intel Xeon), summing to 4.5 min.", "r²SCAN+U single point with band energies, 3 runs (18 atoms, spin-polarised): from 30 s (15 k-points, bands at 9 k-points) to 1.7 min (64 k-points, bands at 61 k-points) on 16 vCPUs (Intel Xeon), summing to 3.4 min.", "r²SCAN+U+SOC single point with band energies (18 atoms, 15 k-points, bands at 9 k-points): 6.7 min on 16 vCPUs (Intel Xeon).", "Together these used 5.5 vCPU-hours."]}}